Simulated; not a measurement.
{"formula": "C18H48Si4Sn", "space_group": "R3", "property": "refractive index and optical absorption", "method": {"name": "r²SCAN+rVV10 by independent particles, moved to HSE06's gap, without excitons, local fields, phonons or spin–orbit coupling", "program": "dft", "known_error": "In our tests on three crystals of molecules or rare-gas atoms the refractive index was 6 to 9% too high, partly because their relaxed cells are denser than the measured ones."}, "notes": ["The onsets rest on HSE06's gap, which is too narrow in such crystals, and leave out excitons, which lower a real edge and so take back much of that error, or reverse it. In our two tests, that gap lay 0.3 and 0.4 eV above the measured edge of absorption.", "The remaining notes are on the crystal's structure and ground state.", "In a crystal of molecules, the gap in r²SCAN+rVV10 was typically 35 to 45% narrower than by G₀W₀ in our tests."], "caution": "Some of these results are doubtful; see the notes after them.", "values": {"refractive_index_at_long_wavelengths": 1.68, "electronic_permittivity": 2.82, "refractive_index_at_589_nm": 1.71, "birefringence_at_long_wavelengths": 0.003, "birefringence_at_589_nm": 0.004, "abbe_number": 32, "onset_of_direct_absorption_at_1_per_μm_eV": 5.5, "onset_above_band_gap_eV": 0.12, "onset_of_direct_absorption_at_10_per_μm_eV": 5.74, "direct_absorption_at_589_nm_per_μm": 0, "efficiency_of_an_ideal_solar_cell_0.5_μm_thick_by_direct_absorption_percent": 0.0}, "structure": {"cell": {"a": 14.391, "c": 10.905}, "sites": [["Sn", "3a", 0, 0, 0], ["Si", "3a", 0, 0, 0.2364], ["Si", "9b", 0.1868, 0.0629, 0.9066], ["C", "9b", 0.0098, 0.2636, 0.9716], ["C", "9b", 0.0742, 0.8524, 0.2562], ["C", "9b", 0.1224, 0.7326, 0.5996], ["C", "9b", 0.1368, 0.113, 0.2875], ["C", "9b", 0.1651, 0.1098, 0.4221], ["C", "9b", 0.1714, 0.0375, 0.7366], ["H", "9b", 0.006, 0.8927, 0.4842], ["H", "9b", -0.0063, 0.2648, 0.0693], ["H", "9b", 0.0225, 0.5721, 0.2249], ["H", "9b", 0.0483, 0.1826, 0.7165], ["H", "9b", 0.0196, 0.3366, 0.591], ["H", "9b", 0.0326, 0.4626, 0.6266], ["H", "9b", 0.0604, 0.7726, 0.2804], ["H", "9b", 0.0764, 0.6529, 0.5583], ["H", "9b", 0.0938, 0.8652, 0.1585], ["H", "9b", 0.0889, 0.2342, 0.3066], ["H", "9b", 0.1027, 0.7246, 0.6973], ["H", "9b", 0.1219, 0.0667, 0.695], ["H", "9b", 0.1617, 0.4169, 0.3582], ["H", "9b", 0.1681, 0.0373, 0.4446], ["H", "9b", 0.1549, 0.7324, 0.1103], ["H", "9b", 0.1951, 0.1039, 0.2311]], "relaxed_in": "r²SCAN+rVV10", "starting_structure": "a measured one from the Crystallography Open Database"}, "ground_state": {"method": "r²SCAN+rVV10", "program": "dft", "energy_above_hull_meV_per_atom": 69, "magnetic_order": "none"}, "notes_on_the_results": {"notes": ["Every transition is moved up by 0.74 eV, which makes the least direct gap 5.44 eV, as in HSE06. The band gap in HSE06 is 5.38 eV, and without phonons nothing is absorbed between the two.", "The transition across r²SCAN+rVV10's least direct gap, at Γ, is weak: its Kane energy 2|p|²/m is 0.50 eV, as a mean over polarisations (0.76 across c and 0.00 along c). That is summed over the 2 transitions within about 0.03 eV of the lowest. The first transition at that point whose mean Kane energy is 1 eV or more lies 0.74 eV higher.", "The polarisations' onsets lie close together: their spread, from where one reaches 1 per μm to where all do, is 0.06 eV.", "Up to 12 eV, the mean ε₂, smoothed by 0.1 eV, has peaks of 4.7 at 6.1 eV, 3.5 at 6.7 eV and 2.9 at 10.0 eV.", "Spin–orbit coupling, which is left out, narrows the least direct gap by 0.08 eV, and may move the onsets by as much."]}, "run_times": {"this_property": ["HSE06 single point with band energies (71 atoms, 2×2×2 k-mesh, bands at 1 k-point): 31 s on 16 vCPUs (Intel Xeon).", "r²SCAN+rVV10 single point with independent-particle optics (71 atoms, 3×3×3 k-mesh, 239 bands, k·p interpolation between the k-points): 28 s on 16 vCPUs (AMD EPYC).", "r²SCAN+rVV10 single point with independent-particle optics (71 atoms, 3×3×3 k-mesh, 1 k-point for the optics, 112 empty bands): 36 s on 16 vCPUs (Intel Xeon).", "Together these used 25 vCPU-minutes."]}}